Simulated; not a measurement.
{"formula": "BeSiAsP", "space_group": "I2_12_12_1", "property": "Raman spectrum", "method": {"name": "harmonic modes at Γ, from force constants, Born charges and Raman tensors by perturbation theory in r²SCAN, with Placzek's formula for a powder's areas at 532 nm and 300 K, off resonance", "program": "The DFT code, with our own scripts for the modes, their symmetries and their areas", "known_error": "In our tests on 40 insulators, half of 110 measured Raman lines were met within 1.4%, and nine in ten within 7%; the line of largest area was the one that is measured strongest in 8 of 10 crystals (whose spectra we took from memory), and no efficiency was set against a measured one."}, "notes": ["Strongest means of largest area. Widths aren't calculated, and a narrow line may stand taller.", "Only a few kinds of bond are examined in naming a mode's motion, so it may also stretch others.", "Stability away from Γ wasn't calculated.", "The remaining notes are on the crystal's structure and ground state.", "The gap in r²SCAN is typically 20 to 30% too narrow, by our tests."], "caution": "Some of these results are doubtful; see the notes after them.", "structure": {"cell": {"a": 5.221, "b": 5.233, "c": 10.416}, "sites": [["Be", "4c", 0, 0.25, 0.119], ["Si", "4c", 0, 0.25, 0.6213], ["As", "4a", 0.7692, 0, 0.25], ["P", "4b", 0.25, 0.0107, 0]], "relaxed_in": "r²SCAN", "starting_structure": "a calculated one from the Open Quantum Materials Database"}, "values": {"lines_allowed_by_symmetry": 21, "strongest_line_cm-1": 298, "strongest_line_percent_of_area": 14, "strongest_line_efficiency_1e-9_per_cm_per_sr": 800, "total_efficiency_1e-9_per_cm_per_sr": 5800, "lines": [{"frequency_cm-1": 161, "symmetry": "B2", "area_percent_of_strongest": 22, "kinetic_energy_and_motion": "As 42%, P 34%, Si 18%"}, {"frequency_cm-1": 164, "symmetry": "B3", "area_percent_of_strongest": 1, "kinetic_energy_and_motion": "P 41%, As 29%, Si 22%"}, {"frequency_cm-1": 169, "symmetry": "B2", "area_percent_of_strongest": 45, "kinetic_energy_and_motion": "As 79%"}, {"frequency_cm-1": 186, "symmetry": "B1", "area_percent_of_strongest": 58, "kinetic_energy_and_motion": "As 83%"}, {"frequency_cm-1": 189, "symmetry": "A", "area_percent_of_strongest": 92, "kinetic_energy_and_motion": "As 83%"}, {"frequency_cm-1": 247, "symmetry": "B3", "area_percent_of_strongest": 70, "kinetic_energy_and_motion": "P 73%, Si 18%"}, {"frequency_cm-1": 295, "symmetry": "B1", "area_percent_of_strongest": 4, "kinetic_energy_and_motion": "P 70%"}, {"frequency_cm-1": 298, "symmetry": "A", "area_percent_of_strongest": 100, "kinetic_energy_and_motion": "P 63%, Si 20%"}, {"frequency_cm-1": 304, "symmetry": "B1", "area_percent_of_strongest": 8, "kinetic_energy_and_motion": "As 46%, P 42%"}, {"frequency_cm-1": 413, "symmetry": "B2", "area_percent_of_strongest": 6, "kinetic_energy_and_motion": "Si 79%, As 19%"}, {"frequency_cm-1": 415, "symmetry": "B3", "area_percent_of_strongest": 2, "kinetic_energy_and_motion": "Si 83%"}, {"frequency_cm-1": 439, "symmetry": "A", "area_percent_of_strongest": 6, "kinetic_energy_and_motion": "Si 61%, P 33%"}, {"frequency_cm-1": 447, "symmetry": "B1", "area_percent_of_strongest": 20, "kinetic_energy_and_motion": "P 48%, Si 43%"}, {"frequency_cm-1": 451, "symmetry": "B2", "area_percent_of_strongest": 11, "kinetic_energy_and_motion": "Si 63%, Be 19%, P 17%"}, {"frequency_cm-1": 465, "symmetry": "B3", "area_percent_of_strongest": 1, "kinetic_energy_and_motion": "Si 51%, P 38%"}, {"frequency_cm-1": 510, "symmetry": "B3", "area_percent_of_strongest": 21, "kinetic_energy_and_motion": "Be 90%; stretches Be–As"}, {"frequency_cm-1": 511, "symmetry": "B2", "area_percent_of_strongest": 9, "kinetic_energy_and_motion": "Be 85%; stretches Be–As and Be–P"}, {"frequency_cm-1": 546, "symmetry": "B2", "area_percent_of_strongest": 76, "kinetic_energy_and_motion": "Be 80%; stretches Be–As and Be–P"}, {"frequency_cm-1": 550, "symmetry": "B3", "area_percent_of_strongest": 71, "kinetic_energy_and_motion": "Be 77%, P 20%; stretches Be–P"}, {"frequency_cm-1": 561, "symmetry": "B1", "area_percent_of_strongest": 50, "kinetic_energy_and_motion": "Be 77%, P 16%; stretches Be–P and Be–As"}, {"frequency_cm-1": 572, "symmetry": "A", "area_percent_of_strongest": 51, "kinetic_energy_and_motion": "Be 88%; stretches Be–As and Be–P"}], "optical_modes_by_where_symmetry_allows_them": {"Raman": "4A", "Raman and infrared": "5B1 + 6B2 + 6B3"}, "mean_electronic_permittivity": 9.16}, "ground_state": {"method": "r²SCAN", "program": "dft", "energy_above_hull_meV_per_atom": 8, "magnetic_order": "none"}, "notes_on_the_results": {"notes": ["The line at 189 cm⁻¹ is 92% as strong as the strongest, so a small error could make them change places.", "In the vibration at 298 cm⁻¹, with the largest move of an atom taken as 0.1 Å, the first-order changes of length include +0.03 Å for Be–P (2.19 Å long), +0.05 Å for Be–As (2.24 Å long), −0.03 Å for Si–P (2.27 Å long) and −0.05 Å for Si–As (2.34 Å long).", "With a least direct gap of only 1.37 eV in r²SCAN, the Raman strengths are rough, and in our test a gap of 1.2 eV gave ZnO the wrong strongest line. They grow fast as a gap narrows, so any error in the gap shows in them, and a laser of 2.33 eV that is near the real gap, or above it, gives other strengths, by resonance.", "Polar modes are given at their transverse frequencies, with only the Raman area that is scattered within about 15 cm⁻¹ of those. Their longitudinal and oblique waves scatter at other frequencies, up to 580 cm⁻¹, and are left out of the lines, the total and the shares."]}, "run_times": {"this_property": ["r²SCAN DFPT Γ-point phonons, permittivity and Born charges with their ground state (8 atoms, 144 k-points, 9×9×9 k-mesh for the density and further k-points of its own for the field's response): 36 s on 16 vCPUs (AMD EPYC).", "r²SCAN DFPT Raman tensors and χ⁽²⁾ with their ground state (8 atoms, 5×5×5 k-mesh, 10×10×10 k-mesh for the density and further k-points of its own for the field's response): 3.7 min on 16 vCPUs (AMD EPYC).", "Together these used 69 vCPU-minutes."]}}